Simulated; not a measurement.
{"formula": "PbS", "space_group": "I4/mmm", "property": "band gap", "method": {"name": "HSE06, without phonons or spin–orbit coupling, but for the values that name the coupling", "program": "dft", "known_error": "In our tests on 150 semiconductors to which it gave 1 to 4 eV, HSE06 missed the measured gap by 0.3 eV on average, and was up to about 1 eV too narrow in ionic ones."}, "notes": ["HSE06's band edges were sought on its k-mesh, at points where the ground state's bands lie at or near their edges, and where its own levels pointed to a narrower gap. So a place that symmetry doesn't fix is usually taken from those bands, and is only rough.", "The change that spin–orbit coupling makes to the gap is from HSE06 made self-consistent with it.", "In our tests on 16 gaps under 4 eV, HSE06 with the coupling was 0.2 eV narrower than measured on average, and it can be 1 eV narrower in an ionic crystal.", "Coordinates of k are in the reciprocal axes of the conventional cell."], "values": {"band_gap_eV": 1.16, "gap_type": "indirect", "valence_top_at": "near k = (0.43, 0, 1)", "conduction_bottom_at": "zone-boundary point k = (0, 0, 1)", "least_direct_gap_eV": 2.03, "least_direct_gap_at": "near k = (0.43, 0, 0.21)", "band_gap_with_spin_orbit_eV": 1.03, "least_direct_gap_with_spin_orbit_eV": 1.65}, "measured": ["Measured on PbS (Fm-3m): band gap 0.4 eV (298 K).", "Measured on PbS (Fm-3m): band gap 0.41 eV (powder, diffuse reflectance).", "Measured on PbS (rocksalt, Fm-3m): smallest direct gap 0.41 eV (300 K).", "Measured on PbS (rocksalt, Fm-3m): smallest direct gap 0.41 eV (300 K, direct)."], "structure": {"cell": {"a": 4.184, "c": 13.014}, "sites": [["Pb", "4e", 0, 0, 0.1404], ["S", "4e", 0, 0, 0.3455]], "relaxed_in": "r²SCAN+rVV10", "starting_structure": "a calculated one from the Alexandria database"}, "ground_state": {"method": "r²SCAN+rVV10", "program": "dft", "energy_above_hull_meV_per_atom": 78, "band_gap_eV": 0.79, "band_gap_with_spin_orbit_eV": 0.67, "magnetic_order": "none"}, "notes_on_the_results": {"notes": ["The remaining notes are on the crystal's structure and ground state.", "The crystal lies 78 meV per atom above another structure of this formula, a measured one (COD 9013402) in space group Fm-3m."]}, "run_times": {"this_property": ["HSE06 single point with band energies, 2 runs (4 atoms): 3 s (32 k-points, bands at 3 k-points) and 14 s (147 k-points, bands at 10 k-points) on 16 vCPUs (AMD EPYC).", "HSE06+SOC single point with band energies (4 atoms, 32 k-points, bands at 3 k-points): 21 s on 16 vCPUs (AMD EPYC).", "Together these used 10 vCPU-minutes."]}}